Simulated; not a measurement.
{"formula": "Tl2ZnSnBr6", "space_group": "R-3", "property": "orbital make-up of the electronic states", "method": {"name": "r²SCAN+rVV10, with Löwdin's projections of the states", "program": "our DFT code", "known_error": "In our tests on 61 crystals, our DFT code and VASP agreed within 0.05 eV on a centre and 1 point on a share nine times in ten, but another choice of orbitals often changes a share by 10 to 60% of itself, and typically moves a centre by 0.1 eV, or by 0.3 for an early metal's d and 0.7 for a metal's p."}, "notes": ["Our DFT code projects the states on free atoms' orbitals, made orthogonal by Löwdin's method, and our own script averages over energy, so counts and shares are approximate.", "A shell's centre is the mean energy of the middle 80% of its filled states, over all its element's atoms, and its marks are the means around their 10% and 90% points. Its count includes its share of the bonds, so a formally empty shell has one too.", "In our tests against measurement (in arXiv:1505.05245 and arXiv:2007.11150), r²SCAN put the d states of Zn and Cd 1.6 to 3.2 eV too high.", "Energies are from the valence-band top, and states are counted down to −17 eV. A shell may have gaps between its marks, so its centre is a mean and needn't be a level. Weight in a distant band can pull a mark far out, and the centre too.", "The shares of the highest filled and the lowest empty state are means over any states that are degenerate with them. Those within 0.3 eV can differ, since a flatter band nearby can outweigh that state.", "These states are calculated without spin–orbit coupling, which would split Br 4p, Sn 5p and Tl 6p.", "The remaining notes are on the crystal's structure and ground state.", "Without spin–orbit coupling, the gap in r²SCAN+rVV10 of a halide of Tl or Pb is typically about 10% too narrow."], "caution": "Some of these results are doubtful; see the notes after them.", "values": {"filled_shells": {"Tl 6s": {"electrons_per_atom": 2.0, "centre_eV": -4.13, "lower_mark_eV": -5.1, "upper_mark_eV": -1.2}, "Tl 6p": {"electrons_per_atom": 0.8, "centre_eV": null, "lower_mark_eV": null, "upper_mark_eV": -1.8}, "Zn 3d": {"electrons_per_atom": 10.0, "centre_eV": -6.6, "lower_mark_eV": -6.8, "upper_mark_eV": -6.3}, "Sn 5s": {"electrons_per_atom": 1.9, "centre_eV": -5.1, "lower_mark_eV": -7.9, "upper_mark_eV": -0.3}, "Sn 5p": {"electrons_per_atom": 1.4, "centre_eV": null, "lower_mark_eV": null, "upper_mark_eV": -2.1}, "Br 4p": {"electrons_per_atom": 5.4, "centre_eV": -2.38, "lower_mark_eV": -4.7, "upper_mark_eV": -1.2}}, "shares_within_0.3_eV_of_the_valence_band_top_percent": {"Br 4p": 67, "Sn 5s": 27, "Zn 3d": 2, "Tl 6p": 1, "Tl 6s": 1, "the rest": 3}, "shares_within_0.3_eV_of_the_conduction_band_bottom_percent": {"Sn 5p": 39, "Br 4p": 13, "Tl 6p": 2, "the rest": 45}, "shares_of_the_highest_filled_state_percent": {"Br 4p": 69, "Sn 5s": 27, "Zn 3d": 2, "the rest": 2}, "shares_of_the_lowest_empty_state_percent": {"Sn 5p": 40, "Br 4p": 11, "Tl 6p": 1, "the rest": 47}}, "structure": {"cell": {"a": 7.769, "c": 17.975}, "sites": [["Tl", "6c", 0, 0, 0.236], ["Zn", "3a", 0, 0, 0], ["Sn", "3b", 0, 0, 0.5], ["Br", "18f", 0.0272, 0.4371, 0.7489]], "relaxed_in": "r²SCAN+rVV10", "starting_structure": "a calculated one from the Alexandria database"}, "ground_state": {"method": "r²SCAN+rVV10", "program": "our DFT code", "energy_above_hull_meV_per_atom": 70, "magnetic_order": "none"}, "notes_on_the_results": {"notes": ["Part of Tl 6p lies far down, among the s bands, which pull its lower mark down to −14.9 eV, and can pull its centre too, which comes out at −4.72 eV, so neither is given as a value.", "Part of Sn 5p lies far down, among the s bands, which pull its lower mark down to −14.7 eV, and can pull its centre too, which comes out at −4.87 eV, so neither is given as a value.", "The rest of the states lies in shells that aren't named, such as most elements' outer s, or in no orbital, as between the atoms. At the conduction-band bottom it is so large that the named shells are a poor description. Most metals' empty p shells aren't projected on, so their neighbours' counts and shares take in part of that weight.", "The remaining notes are on the crystal's structure and ground state.", "The crystal's relaxation began in space group R3 with 10 atoms in the primitive cell, and ended within 0.03 Å of the higher symmetry of space group R-3."]}, "run_times": {"this_property": ["Our DFT code, r²SCAN+rVV10 single point with density of states (10 atoms, 4×4×4 k-mesh, 9×9×9 k-mesh for the density of states): 50 s on 16 vCPUs (Intel Xeon)."]}}